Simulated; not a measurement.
{"formula": "V4MoMn", "space_group": "P-3m1", "property": "magnetocrystalline anisotropy and orbital moments", "method": {"name": "r²SCAN with spin–orbit coupling, in the projected form, by second variation, summed by tetrahedra", "program": "dft", "known_error": "On 20 ferromagnetic metals in our tests, given their measured structures and orders, it had the measured easy direction for 16 and the anisotropy constant within a factor of two for 10, but another order can reverse its sign. r²SCAN has no unique form for spins that can tilt. On 60 random magnets with small cells, in the DFT code but with smearing, older PAW data and coarser k-meshes, the spin–orbit part in its multicollinear form, which we trust less, differed from the projected form's by a median of 21%, and had the other sign for 6. In the projected form, second variation came within 10% of self-consistent runs for 56 of the 58 of those that had both."}, "notes": ["The anisotropy is for 0 K, and includes the dipolar energy. We haven't tested the orbital moments against measurements.", "The remaining notes are on the crystal's structure and ground state.", "r²SCAN can give a metal moments that are too large, or that the real one lacks, and can choose the wrong order."], "structure": {"cell": {"a": 4.16, "c": 5.434}, "sites": [["V", "2d", "1/3", "2/3", 0.167], ["V", "2d", "1/3", "2/3", 0.6649], ["Mo", "1a", 0, 0, 0], ["Mn", "1b", 0, 0, 0.5]], "relaxed_in": "r²SCAN", "starting_structure": "a calculated one from the Alexandria database"}, "values": {"anisotropy_constant_MJ_per_m3": 0.99, "anisotropy_energy_meV_per_magnetic_atom": 0.17, "easy_axis": "c", "direction_is_clear_of_the_k_point_error": true, "orbital_moments_μB": {"spins along c": {"V1": -0.013, "V2": -0.022, "Mn": 0.006}, "spins along a": {"V1": -0.01, "V2": -0.021, "Mn": 0.009}}}, "ground_state": {"method": "r²SCAN", "program": "dft", "energy_above_hull_meV_per_atom": 30, "magnetic_order": "antiferromagnetic"}, "notes_on_the_results": {"notes": ["In the calculated order, spins are opposed in all of the Mn–V2 pairs at 2.56 Å and in none of the V2–V2 pairs at 3.00 Å. An element's sites are numbered as they come in the structure. The real crystal's pattern can be another.", "Spin–orbit coupling is added to the collinear state by second variation. In r²SCAN the spin moments within atomic spheres are V1 ±0.51, V2 ±1.39, Mn ±2.47 μB. The magnetic atoms are taken to be those of V2 and Mn.", "The easy axis is c. Spins at right angles to it, along a, cost 0.167 meV per magnetic atom more, so K = 0.99 MJ/m³, to within about 0.01 from the k-points and how they are summed.", "In meV per magnetic atom, the energy along a less that along c is made of +0.143 from spin–orbit coupling in second variation with smearing, +0.002 from removing the smearing and +0.022 from the dipolar fields between the atoms (without a sample's shape). Half the change in each element's spin–orbit energy is V +0.028, Mo +0.079, Mn +0.035. That splits what two elements cause together equally between them, and would add up to the first part if second order were exact.", "Orbital moments are means over a site's atoms, projected on orthogonalised (Löwdin) atomic orbitals, in second variation, and positive where parallel to the atom's spin.", "The dipolar part is summed over the spin density of the run without spin–orbit coupling. It leaves out each atom's field on itself, taking an atom to be all the points that lie nearest to it.", "In its projected form, r²SCAN sees the spin density only along the direction that is being tested, so a tilt of the spins away from that direction has no exchange field.", "The finest k-mesh has 1,944 points. The directions' energies are summed on it by tetrahedra, which have no smearing but converge more slowly with the k-mesh. The density, the spin and orbital moments and the elements' shares have a Gaussian smearing of 0.1 eV. The PAW data and the cutoff, of 528 eV, are the defaults of the DFT code."]}, "run_times": {"this_property": ["r²SCAN single point (12 atoms, 243 k-points, spin-polarised): 22 s on 4 vCPUs (Intel Xeon).", "NumPy and SciPy, dipolar sum over the spin density: 5 s on 4 vCPUs (Intel Xeon).", "r²SCAN single point with force-theorem magnetic anisotropy, continued from the converged state (12 atoms, 243 k-points, 1,944-point k-mesh for the non-self-consistent bands, spin-polarised): 3.5 min on 4 vCPUs (Intel Xeon).", "Together these used 16 vCPU-minutes."]}}